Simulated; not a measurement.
{"fragment": "SiH3N(CH3)2", "formula": "SiC2H9N", "covered_by": "PF3*, 6 in the cell, or 3.8 a nm²", "face": "PtSi(011)", "about": "Part of a network of reactions for the thermal atomic layer deposition of PtSi on itself. The slab was cut from the crystal at rev-vdW-DF2's lattice (a = 5.657, b = 3.626, c = 5.967 Å), and is 8.2 Å thick, with its lowest 50% of atoms held and Si outermost. In rev-vdW-DF2 it had the lowest surface energy of 37 endings of 9 low-index faces that aren't polar, each in its smallest cell, at chemical potentials midway between those of the film's equilibria with its two neighbouring solids. In rev-vdW-DF2's tests of this slab with Cl, CO and an adatom, a finer k-mesh than the energies' moved an energy of adsorption by up to 0.02 eV (1.4%), and more held layers by 0.11 eV (9.7%), where the percentages are of those energies' mean size.", "method": "Plane-wave PAW DFT in our DFT code. rev-vdW-DF2 made the structures and vibrations, from starts that learned potentials proposed, and r²SCAN+rVV10, optB88-vdW and RPBE are single points on those structures. optB88-vdW is close kin to rev-vdW-DF2, so their agreement shows little. RPBE has no dispersion, so it binds large fragments too weakly, to the slab and to each other. A star marks what is adsorbed. Energies are electronic, with no zero-point energy unless they say so. PET-MAD ran with D3 dispersion. The slab is Pt48Si48, with its lowest 48 atoms held, in a cell of 1.58 nm² by 27.5 Å, with a dipole correction. Its k-mesh is 2×2 shifted for structures and 2×2 shifted for energies, which are extrapolated from a Gaussian smearing of 0.2 eV. Each energy had a search for lower electronic states. rev-vdW-DF2's also tested for a magnet, and the other methods have spin only where it found one. In a bond or a structure the slab's atoms are marked (s) and the layer's (l), and z is from the slab's highest atom under the layer alone. Atoms count as bonded within 1.22 times the sum of their covalent radii plus 0.1 Å, and hollows of different stacking aren't told apart. Wavenumbers are with the slab held still, so by the reduced mass the stretch of a bond to one of its atoms is too low, by up to about half where that atom is much the lighter. The layer is held still too, so the stretch of a heavy atom's bond to one of its light atoms can be several times too low. The layer's copies are spectators, and whatever the equation names is added to them. Every structure has that same count, which stay whole on the slab but are arranged anew, and its energy is taken against the layer alone, as its own search arranged it, which needn't be the lowest way. What is added can squeeze the spectators into the rest of a small cell, which can cost more than on a wide face at this coverage. Only a metal atom that is added, bare or in a complex, may bond to spectators, and not if one of its ligands is their like. Any other bond to one counts as another species, and so as another step. Whether such a layer would form, or last at a process's temperature, isn't tested here.", "the_layer_alone_in_rev-vdW-DF2": {"copies_by_their_bonds": {"P to 2 Si": 2, "P to 1 Si": 2, "P to 1 Pt": 2}}, "known_errors": ["Against 9 binding energies of H, O and small molecules on Ru, Rh and Ir, derived from measurements, the mean absolute error was 0.33 eV (29% of the mean size) in rev-vdW-DF2, 0.49 (43%) in r²SCAN+rVV10, 0.33 (29%) in optB88-vdW and 0.29 (25%) in RPBE. In rev-vdW-DF2, all of them were too strong. RPBE's error is mostly that of NH₃ and two alkanes, which it binds too weakly or not at all. In rev-vdW-DF2, 7 differences between them of over 0.2 eV (0.61 on average) were 25% off, and 100% had the right sign. So rev-vdW-DF2 missed our pass mark (0.2 eV and 25%, with differences under 50% off and 85% right in sign). Trends between faces are barely tested. No measured case had a halogen, a precursor or a large ligand, or was on Mo or a compound.", "That check is of clean faces. Among spectators only two values were checked, water's binding among O on Ru and CO's barrier to burning among O on Rh (with 0.44 of a layer, against the measured 0.5), and the mean absolute error was 0.18 eV (20% of the mean size) in rev-vdW-DF2, 0.33 (37%) in r²SCAN+rVV10, 0.18 (21%) in optB88-vdW and 0.27 (30%) in RPBE. These are too few for a pass.", "A lower arrangement may exist. A fragment that is no step's reactant has seldom had such a start.", "Of 161 random states and tops on covered faces, a search twice as long from another seed found one lower by over 0.1 eV for 29 (18%), by 1.12 eV at most, and only a higher one for 25. It found one for 1 of the 2 that had none.", "In 14 random cases with no spin in the narrower cells, VASP's r²SCAN+rVV10 gave the saddles' heights over their two ends within 0.008 eV of this program's on average (1.0% of their mean size), and 0.04 eV at worst."], "search": "The learned potential PET-MAD relaxed 56 starts, and then 32 changes to the lowest. The starts brought the free molecule down onto the layer or into a hole in it, or took its poses from the clean face, so a lower form may lie behind a barrier. Some were set aside, as a spectator rose out of contact with the slab (7 starts). Another learned potential relaxed the lowest again. DFT relaxed 7 of the proposed structures. The given state is from one that was taken from the path of a step.", "reaction": "SiH3N(CH3)2(g) → SiH3N(CH3)2*", "its_energy_eV": {"covered": {"rev-vdW-DF2": -1.37, "r²SCAN+rVV10": -1.65, "optB88-vdW": -1.49, "RPBE": 0.32, "range": "1.97 eV, 163% of their mean size (0.28 eV without RPBE)", "signs": "differ, but only by RPBE's"}, "clean": {"rev-vdW-DF2": -1.39, "r²SCAN+rVV10": -1.63, "optB88-vdW": -1.43, "RPBE": -0.31}}, "rise_from_the_clean_face_eV": {"rev-vdW-DF2": 0.02, "r²SCAN+rVV10": -0.02, "optB88-vdW": -0.06, "RPBE": 0.63, "range": "0.69 eV, 378% of their mean size (0.08 eV without RPBE)", "signs": "differ, but only by RPBE's"}, "in_rev-vdW-DF2": {"bonded": "N to 1 Si", "bonded_on_the_clean_face": "N to 1 Si", "bonds_to_the_slab_Å": {"N5–Si(s)": [1.96]}, "own_bonds_Å": {"C1–N5": 1.5, "N5–C6": 1.5, "N5–Si10": 1.85, "Si10–H11": 1.47, "Si10–H12": 1.47, "Si10–H13": 1.49}, "bader_charge_e": 0.06, "bader_charges_e": {"C1": 0.24, "N5": -1.54, "C6": 0.26, "Si10": 2.71}, "work_function_eV": {"the_layer_alone": 5.56, "with_it": 4.93}, "to_the_nearest_spectators_Å": ["H11–F(l) 2.29", "H4–F(l) 2.32", "C6–F(l) 2.76"], "structure_Å": "C1 0.00 0.00 1.99; H2 0.08 -1.01 1.55; H3 0.19 -0.05 3.07; H4 0.73 0.66 1.50; N5 -1.39 0.52 1.75; C6 -2.33 -0.49 2.36; H7 -2.14 -1.46 1.88; H8 -3.37 -0.19 2.19; H9 -2.13 -0.57 3.44; Si10 -1.56 2.10 2.71; H11 -2.82 2.77 2.35; H12 -0.36 2.91 2.39; H13 -1.53 1.63 4.12; Si(s) -1.72 0.65 -0.17; F(l) -4.79 1.64 2.07; F(l) 2.14 2.42 2.02; F(l) -3.88 -2.68 2.96"}, "run_times": ["a search for a fragment's layers with the learned potential PET-MAD (144 atoms): 4,446 s on 16 vCPUs (AMD EPYC).", "anneals by molecular dynamics, and relaxations with a learned potential, and not DFT (120 atoms): 120 s on one shared H100.", "relaxations with a learned potential, and not DFT, 2 runs (120 to 133 atoms): 1 to 2 s each on one shared H100.", "rev-vdW-DF2 relaxation of a slab in our DFT code, 12 runs (120 to 133 atoms): 235 to 817 s each on 16 vCPUs (AMD EPYC, Intel Xeon).", "rev-vdW-DF2 single point on a slab in our DFT code, with a search for lower electronic states, 6 runs (120 to 133 atoms): 42 to 898 s each on 16 vCPUs (AMD EPYC, Intel Xeon).", "a search for a fragment's poses with the learned potential PET-MAD (109 atoms): 1,189 s on 16 vCPUs (Intel Xeon).", "a search for a fragment's poses among spectators with the learned potential PET-MAD (133 atoms): 485 s on 16 vCPUs (AMD EPYC).", "r²SCAN+rVV10 single point on a slab in our DFT code, with a search for lower electronic states, 3 runs (120 to 133 atoms): 362 to 495 s each on 16 vCPUs (AMD EPYC, Intel Xeon).", "optB88-vdW single point on a slab in our DFT code, with a search for lower electronic states, 3 runs (120 to 133 atoms): 101 to 180 s each on 16 vCPUs (Intel Xeon).", "RPBE single point on a slab in our DFT code, with a search for lower electronic states, 3 runs (120 to 133 atoms): 62 to 96 s each on 16 vCPUs (Intel Xeon).", "rev-vdW-DF2 force constants of an adsorbate by finite differences in our DFT code, 3 runs (133 atoms): 1,507 to 3,655 s each on 16 vCPUs (Intel Xeon)."]}